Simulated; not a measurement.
{"material": "amorphous SiO₂/largely crystalline HfO₂ with an oxide layer of La", "family": "dipole layers between amorphous silica and largely crystalline hafnia", "design": {"dopant": "La", "codopant": null, "share": 50}, "added_cations_1e14_per_cm2": {"La": 7.26}, "method": "Learned potentials made this structure. NEP89 quenched the two films, and PET-MAD relaxed them, and then, with every mass set to 25 u, melted the middle of the stack at 5000 K, held it at 3200 K for 4.5 ps, cooled it to 1400 K in 9 ps and then to 100 K, and relaxed it. r²SCAN at 500 eV (PAW, Γ point, dipole correction) then relaxed it for up to 12 steps, towards 0.12 eV/Å. Atoms tagged 0 stayed where the potentials put them, and those tagged 2 moved as one body. The undoped stacks' and crystalline oxides' values were calculated beforehand in the DFT code, with the same PAW files. A threshold shift is the vacuum step of a blank, which is the same stack with a layer of HfO₂, less this stack's.", "check_against_measurements": "This method missed its check: for six elements, differences between mean shifts were 0.32 V off, where 0.25 was allowed and predicting no change gives 0.44. That supports a large change's direction, and not its size. The other quantities are unchecked.", "limits": "There is no silicon channel, gate metal or fixed charge, and the layer was put at the interface by hand. The potentials have no explicit long-range electrostatics. PET-MAD's energies favour large dipoles more than r²SCAN's do, so it probably exaggerates differences between layers. The slab's free faces can set its gap. The melt's height is fixed by an assumed volume for each oxide, which the added thickness mostly repeats.", "note": "This is one small glass. Its step scatters from glass to glass by 0.6 to 1.2 V, depending on the layer, so only the mean of many is a prediction. A state's shares are as the DFT code divides it among the atoms, and another division would give other shares.", "zero_of_the_shifts": "The blank only adds HfO₂ to HfO₂, which should shift nothing, yet its vacuum step lies 0.26 ± 0.05 V from that of the stack with no layer, for an unknown cause. So the zero of these shifts is unsure by about that much, and those from the blank were mostly more negative than the measured ones.", "threshold_shift_of_all_cells_V": {"mean": -0.573, "standard_error": 0.06, "cells": 127, "mean_from_the_stack_with_no_layer": -0.309}, "r2SCAN": {"vacuum_step_hafnia_less_silica_eV": -0.458, "slab_gap_eV": 3.624, "highest_filled_state_shares": {"O": 0.96, "Si": 0.0, "Hf": 0.04, "La": 0.0}, "lowest_empty_state_shares": {"O": 0.49, "Si": 0.02, "Hf": 0.05, "La": 0.44}, "threshold_shift_V": -0.276, "largest_force_left_eV_per_angstrom": 0.107, "dopants": {"La": {"effective_coordination_number": 4.95, "oxygen_bond_angstrom": 2.386, "share_of_its_oxygens_on_Si": 0.47, "share_of_its_oxygens_on_Hf": 0.61}}, "Si_O_Si_bridges": 41, "oxygens_on_one_Si": 14, "O_O_bonds": 0}, "structure_from_the_learned_potentials": {"cell_angstrom": [10.5, 10.5, 30.0], "elements": "O O Si O O O O O O O Si O O O Si Si O O Si Si O O Si Si O O Si O Si Si O Si Si Si Si Si O Si Si O Si O Si O O O O O Si O O O O O O Si O O O O O O O Si O O Si O O O O O O Hf Hf Hf O O O Hf O O O O O Hf O O O Hf Hf Hf O O O Hf O O O O O Hf O O O O O O O Hf O O O O Hf O Hf O O Hf Hf O O O Hf O O O O O Hf O Hf Hf Hf Hf O Hf O O O Hf O Hf O La O La La O O La La O La O O La O O O La O O", "tags": "10100010110100101111011010000011100011111111101011110000100000100001011122112221211122111112122221211212212122121111121221112222222111121112222111111111111111111111", "positions_angstrom": [[8.408, 8.911, 10.2], [10.096, 2.97, 6.318], [1.258, 9.689, 11.674], [10.276, 7.886, 8.441], [8.275, 9.634, 7.798], [0.673, 5.413, 7.56], [8.478, 4.8, 10.61], [6.567, 9.819, 5.653], [0.349, 4.043, 11.161], [1.661, 0.321, 12.718], [7.968, 6.648, 6.667], [9.874, 7.744, 14.544], [10.433, 0.871, 7.862], [6.603, 4.826, 8.659], [6.467, 7.132, 12.433], [10.237, 1.318, 6.308], [8.074, 3.24, 12.919], [6.463, 3.786, 15.911], [7.978, 3.246, 16.189], [1.643, 5.07, 10.913], [8.426, 7.992, 5.811], [1.876, 1.871, 9.401], [6.581, 3.146, 12.42], [3.906, 7.888, 8.217], [1.139, 6.292, 9.998], [9.047, 0.356, 5.684], [1.273, 0.52, 8.694], [5.052, 3.951, 6.837], [8.095, 9.594, 6.185], [8.754, 8.41, 8.75], [6.211, 1.537, 11.988], [4.025, 8.726, 11.277], [3.167, 2.665, 9.966], [2.573, 0.771, 6.154], [4.541, 2.48, 7.288], [5.128, 10.182, 6.318], [2.462, 8.565, 11.68], [9.264, 0.756, 15.018], [9.246, 8.619, 13.396], [4.488, 10.274, 11.358], [6.93, 5.092, 10.24], [5.04, 7.958, 12.283], [4.602, 1.121, 12.209], [3.66, 2.23, 11.472], [5.436, 3.314, 13.562], [2.347, 10.496, 7.589], [6.097, 3.998, 11.126], [4.578, 6.407, 8.068], [9.511, 3.59, 10.3], [9.162, 2.089, 10.681], [6.627, 6.527, 10.921], [8.755, 10.182, 13.856], [7.896, 7.128, 8.236], [5.435, 1.147, 7.0], [3.135, 2.264, 6.492], [9.962, 4.317, 7.28], [7.796, 8.106, 12.775], [4.354, 2.448, 8.895], [2.32, 7.533, 7.978], [6.473, 6.124, 6.31], [8.878, 5.3, 6.557], [1.109, 0.936, 5.473], [4.187, 8.337, 9.732], [0.96, 6.769, 8.454], [9.624, 3.639, 8.727], [4.681, 8.892, 7.203], [5.628, 5.337, 7.46], [2.772, 4.227, 10.101], [3.78, 10.468, 5.394], [10.288, 9.025, 12.168], [10.394, 1.729, 14.418], [0.993, 10.097, 10.055], [5.744, 5.656, 22.595], [6.998, 2.154, 24.177], [8.683, 4.038, 19.282], [5.718, 2.116, 20.516], [8.467, 5.658, 22.782], [5.744, 2.155, 22.595], [5.706, 0.405, 24.552], [3.214, 7.398, 19.416], [5.705, 7.411, 24.551], [1.958, 1.893, 18.608], [1.963, 5.99, 18.674], [9.831, 5.704, 18.985], [0.452, 3.907, 24.543], [9.583, 7.406, 23.07], [3.516, 10.371, 16.91], [6.185, 0.555, 16.416], [9.808, 4.015, 20.99], [3.177, 0.36, 19.009], [5.347, 9.435, 17.126], [7.0, 9.153, 24.177], [7.952, 2.849, 17.735], [3.219, 2.157, 22.791], [5.747, 9.152, 22.593], [9.581, 3.906, 23.069], [0.452, 0.406, 24.544], [6.999, 0.53, 20.302], [8.468, 9.156, 22.783], [7.049, 7.433, 20.648], [9.84, 8.984, 18.844], [4.331, 7.409, 23.081], [9.016, 4.371, 15.708], [8.148, 7.405, 24.6], [2.893, 3.907, 24.603], [4.572, 7.398, 20.972], [5.705, 3.909, 24.552], [4.604, 5.896, 18.878], [8.146, 3.906, 24.595], [1.743, 9.155, 24.176], [7.305, 5.665, 18.76], [0.451, 7.406, 24.544], [4.522, 0.341, 20.933], [9.869, 0.353, 20.869], [5.895, 5.629, 20.389], [1.957, 8.984, 18.786], [0.774, 2.101, 20.438], [0.494, 5.65, 22.587], [4.516, 9.078, 18.992], [1.745, 5.654, 24.175], [7.0, 5.656, 24.176], [1.846, 7.396, 20.867], [4.596, 3.931, 20.872], [9.893, 2.372, 19.058], [9.582, 0.407, 23.071], [3.216, 9.159, 22.791], [2.892, 0.407, 24.606], [3.217, 5.658, 22.789], [0.491, 2.154, 22.589], [8.148, 0.405, 24.598], [4.332, 0.407, 23.082], [7.059, 3.702, 20.394], [8.472, 7.366, 19.195], [0.633, 9.163, 20.481], [5.967, 9.206, 20.465], [4.333, 3.909, 23.08], [5.471, 7.832, 16.073], [5.452, 2.066, 15.344], [7.008, 9.011, 18.563], [0.493, 9.152, 22.589], [8.464, 2.156, 22.782], [1.745, 2.156, 24.175], [2.891, 7.407, 24.604], [0.742, 5.657, 20.46], [6.274, 6.1, 13.639], [8.266, 0.243, 11.353], [2.139, 5.487, 12.371], [7.094, 6.295, 15.977], [3.263, 3.886, 18.567], [8.754, 7.389, 17.092], [4.375, 0.975, 13.814], [0.217, 8.228, 16.814], [10.215, 3.957, 13.682], [1.895, 3.465, 14.212], [2.162, 1.248, 14.899], [1.796, 3.903, 20.404], [4.648, 1.887, 18.847], [8.573, 0.502, 18.59], [9.784, 7.429, 20.901], [9.829, 10.435, 16.287], [8.053, 1.829, 15.328], [3.662, 4.748, 13.885], [3.83, 2.882, 15.923], [1.878, 0.334, 20.61]]}, "structure_after_r2SCAN": {"cell_angstrom": [10.5, 10.5, 30.0], "elements": "O O Si O O O O O O O Si O O O Si Si O O Si Si O O Si Si O O Si O Si Si O Si Si Si Si Si O Si Si O Si O Si O O O O O Si O O O O O O Si O O O O O O O Si O O Si O O O O O O Hf Hf Hf O O O Hf O O O O O Hf O O O Hf Hf Hf O O O Hf O O O O O Hf O O O O O O O Hf O O O O Hf O Hf O O Hf Hf O O O Hf O O O O O Hf O Hf Hf Hf Hf O Hf O O O Hf O Hf O La O La La O O La La O La O O La O O O La O O", "tags": "10100010110100101111011010000011100011111111101011110000100000100001011122112221211122111112122221211212212122121111121221112222222111121112222111111111111111111111", "positions_angstrom": [[8.358, 8.936, 10.18], [10.096, 2.97, 6.318], [1.162, 9.662, 11.627], [10.276, 7.886, 8.441], [8.275, 9.634, 7.798], [0.673, 5.413, 7.56], [8.424, 4.81, 10.639], [6.567, 9.819, 5.653], [0.325, 4.121, 11.173], [1.457, 0.319, 12.67], [7.968, 6.648, 6.667], [9.863, 7.618, 14.332], [10.433, 0.871, 7.862], [6.603, 4.826, 8.659], [6.326, 7.108, 12.356], [10.237, 1.318, 6.308], [7.741, 3.288, 13.036], [6.136, 3.684, 15.56], [7.563, 3.076, 16.054], [1.646, 5.087, 10.865], [8.426, 7.992, 5.811], [1.83, 1.905, 9.328], [6.3, 3.151, 12.42], [3.906, 7.888, 8.217], [1.104, 6.329, 10.001], [9.047, 0.356, 5.684], [1.273, 0.52, 8.694], [5.052, 3.951, 6.837], [8.095, 9.594, 6.185], [8.754, 8.41, 8.75], [6.03, 1.521, 11.978], [3.938, 8.774, 11.248], [3.107, 2.702, 9.896], [2.573, 0.771, 6.154], [4.541, 2.48, 7.288], [5.128, 10.182, 6.318], [2.391, 8.565, 11.684], [9.034, 0.665, 14.859], [9.159, 8.518, 13.24], [4.277, 10.349, 11.229], [6.868, 5.064, 10.243], [5.034, 8.111, 12.234], [4.397, 1.15, 12.15], [3.482, 2.27, 11.416], [5.02, 3.247, 13.414], [2.347, 10.496, 7.589], [5.997, 3.958, 11.052], [4.578, 6.407, 8.068], [9.5, 3.635, 10.311], [9.135, 2.163, 10.783], [6.477, 6.503, 10.848], [8.587, 10.063, 13.699], [7.896, 7.128, 8.236], [5.435, 1.147, 7.0], [3.135, 2.264, 6.492], [9.962, 4.317, 7.28], [7.728, 7.932, 12.696], [4.354, 2.448, 8.895], [2.32, 7.533, 7.978], [6.473, 6.124, 6.31], [8.878, 5.3, 6.557], [1.109, 0.936, 5.473], [4.153, 8.337, 9.725], [0.96, 6.769, 8.454], [9.624, 3.639, 8.727], [4.681, 8.892, 7.203], [5.628, 5.337, 7.46], [2.698, 4.261, 9.942], [3.78, 10.468, 5.394], [10.205, 8.963, 12.044], [10.051, 1.734, 14.236], [0.99, 10.083, 10.011], [5.057, 5.54, 22.239], [6.312, 2.038, 23.82], [8.026, 3.908, 18.965], [5.11, 2.012, 20.171], [7.78, 5.542, 22.425], [5.058, 2.039, 22.238], [5.02, 0.29, 24.195], [2.566, 7.302, 19.069], [5.018, 7.295, 24.194], [1.333, 1.784, 18.255], [1.266, 5.984, 18.248], [9.162, 5.588, 18.666], [-0.235, 3.791, 24.186], [8.896, 7.291, 22.713], [2.955, 10.306, 16.577], [5.738, 0.316, 16.211], [9.156, 3.864, 20.637], [2.566, 0.283, 18.71], [4.71, 9.245, 16.8], [6.314, 9.037, 23.82], [7.119, 2.666, 17.558], [2.532, 2.041, 22.434], [5.06, 9.036, 22.236], [8.894, 3.791, 22.712], [-0.234, 0.29, 24.187], [6.346, 0.394, 19.911], [7.782, 9.04, 22.426], [6.4, 7.313, 20.331], [9.195, 8.856, 18.558], [3.644, 7.293, 22.724], [8.705, 4.164, 15.832], [7.461, 7.289, 24.243], [2.206, 3.791, 24.246], [3.913, 7.289, 20.62], [5.018, 3.793, 24.195], [3.946, 5.791, 18.534], [7.459, 3.791, 24.238], [1.057, 9.04, 23.82], [6.649, 5.553, 18.427], [-0.236, 7.29, 24.187], [3.87, 0.238, 20.577], [9.215, 0.255, 20.51], [5.231, 5.515, 20.058], [1.336, 8.908, 18.445], [0.091, 1.999, 20.067], [-0.192, 5.535, 22.23], [3.873, 8.977, 18.656], [1.058, 5.538, 23.819], [6.313, 5.541, 23.82], [1.197, 7.287, 20.515], [3.931, 3.816, 20.503], [9.242, 2.255, 18.652], [8.895, 0.292, 22.714], [2.53, 9.043, 22.434], [2.206, 0.291, 24.249], [2.53, 5.542, 22.433], [-0.195, 2.039, 22.232], [7.461, 0.289, 24.242], [3.646, 0.292, 22.725], [6.413, 3.631, 20.114], [7.837, 7.26, 18.884], [-0.018, 9.09, 20.157], [5.322, 9.084, 20.129], [3.646, 3.793, 22.723], [4.699, 7.579, 15.823], [5.078, 1.936, 15.237], [6.355, 8.811, 18.213], [-0.193, 9.036, 22.232], [7.778, 2.04, 22.426], [1.059, 2.04, 23.818], [2.204, 7.291, 24.247], [0.075, 5.569, 20.114], [6.022, 6.046, 13.511], [8.134, 0.299, 11.29], [2.28, 5.521, 12.255], [6.496, 6.14, 15.894], [2.624, 3.778, 18.257], [8.169, 7.287, 16.761], [4.094, 0.888, 13.727], [-0.198, 7.988, 16.652], [9.868, 4.038, 13.721], [1.49, 3.694, 14.358], [1.796, 1.251, 14.831], [1.113, 3.821, 20.028], [4.019, 1.798, 18.52], [7.906, 0.339, 18.152], [9.13, 7.31, 20.57], [9.649, 10.337, 16.086], [7.749, 1.602, 15.308], [3.418, 4.833, 14.016], [3.493, 2.805, 15.829], [1.23, 0.247, 20.275]]}, "run_times": ["melt and quench of 2 cells with the learned potential PET-MAD, 64 runs (164 atoms): 2,375 to 5,383 s each on 4 vCPUs (AMD EPYC, Intel Xeon).", "r²SCAN relaxation, 128 runs (164 atoms): 133 to 978 s each on 16 vCPUs (AMD EPYC, Intel Xeon).", "HSE06 single point, 4 runs (164 atoms): 462 to 799 s each on 16 vCPUs (AMD EPYC, Intel Xeon)."]}